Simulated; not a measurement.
{"formula": "SrRh2(P2O7)2", "space_group": "P-1", "property": "band gap", "method": {"name": "HSE06, without phonons or spin–orbit coupling, but for the values that name the coupling", "program": "dft"}, "notes": ["If this gap lies between the filled and the empty d levels of Rh, excitations within that shell can absorb light far below it.", "Coordinates of k are in the reciprocal axes of the conventional cell."], "structure": {"cell": {"a": 4.785, "b": 7.136, "c": 7.758, "alpha": 91.18, "beta": 91.66, "gamma": 107.78}, "sites": [["Sr", "1a", 0, 0, 0], ["Rh", "1b", 0, 0, 0.5], ["Rh", "1e", 0.5, 0.5, 0], ["P", "2i", 0.0507, 0.6309, 0.7617], ["P", "2i", 0.3784, 0.7593, 0.3073], ["O", "2i", 0.0892, 0.3522, 0.0646], ["O", "2i", 0.1043, 0.8272, 0.677], ["O", "2i", 0.1759, 0.8901, 0.2968], ["O", "2i", 0.1789, 0.5404, 0.3488], ["O", "2i", 0.3377, 0.5852, 0.7839], ["O", "2i", 0.3969, 0.1974, 0.5471], ["O", "2i", 0.4986, 0.758, 0.124]], "relaxed_in": "r²SCAN", "starting_structure": "a guess, made by putting other elements into another crystal's structure, and relaxing or resizing it with learned potentials"}, "values": {"band_gap_eV": 3.46, "gap_type": "indirect", "valence_top_at": "zone-boundary point k = (0.5, 0, −0.5)", "conduction_bottom_at": "Γ", "least_direct_gap_eV": 3.54, "least_direct_gap_at": "zone-boundary point k = (0.5, 0, −0.5)", "band_gap_with_spin_orbit_eV": 3.46}, "ground_state": {"method": "r²SCAN", "program": "dft", "energy_above_hull_meV_per_atom": 0, "band_gap_eV": 1.83, "magnetic_order": "none"}, "notes_on_the_results": {"notes": ["Spin–orbit coupling doesn't change the gap in r²SCAN on this structure, and so is taken not to change HSE06's."], "on_the_method": {"known_error": "In our tests on 13 compounds of Ru, Rh or Os without moments, to which it gave under 2.3 eV, HSE06's gap was always wider than the measured one, by 0.35 eV on average."}}, "run_times": {"this_property": ["HSE06 single point with band energies (21 atoms, 60 k-points, bands at 7 k-points): 48 s on 16 vCPUs (AMD EPYC).", "r²SCAN+SOC single point with band energies (21 atoms, 48 k-points, with a search for the band edges over many further k-points): 23 s on 16 vCPUs (AMD EPYC).", "Together these used 19 vCPU-minutes.", "Of these, the runs added for a study of the band edges with spin–orbit coupling (methods run: r²SCAN+SOC) used 6.1 vCPU-minutes.", "A calculation may also rest on runs that weren't added for it."]}}